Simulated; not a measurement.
{"material": "amorphous SiO₂/largely crystalline HfO₂ with an oxide layer of 75% Ba and 25% V", "family": "dipole layers between amorphous silica and largely crystalline hafnia", "design": {"dopant": "V", "codopant": "Ba", "share": 75}, "added_cations_1e14_per_cm2": {"Ba": 5.44, "V": 1.81}, "method": "Learned potentials made this structure. NEP89 quenched the two films, and PET-MAD relaxed them, and then, with every mass set to 25 u, melted the middle of the stack at 5000 K, held it at 3200 K for 4.5 ps, cooled it to 1400 K in 9 ps and then to 100 K, and relaxed it. r²SCAN at 500 eV (PAW, Γ point, dipole correction) then relaxed it for up to 12 steps, towards 0.12 eV/Å. Atoms tagged 0 stayed where the potentials put them, and those tagged 2 moved as one body. The undoped stacks' and crystalline oxides' values were calculated beforehand in the DFT code, with the same PAW files. A threshold shift is the vacuum step of a blank, which is the same stack with a layer of HfO₂, less this stack's.", "check_against_measurements": "This method missed its check: for six elements, differences between mean shifts were 0.32 V off, where 0.25 was allowed and predicting no change gives 0.44. That supports a large change's direction, and not its size. The other quantities are unchecked. No measured shift was compared for Ba. No measured shift was compared for V.", "limits": "There is no silicon channel, gate metal or fixed charge, and the layer was put at the interface by hand. The potentials have no explicit long-range electrostatics. PET-MAD's energies favour large dipoles more than r²SCAN's do, so it probably exaggerates differences between layers. The slab's free faces can set its gap. The melt's height is fixed by an assumed volume for each oxide, which the added thickness mostly repeats.", "note": "This is one small glass. Its step scatters from glass to glass by 0.6 to 1.2 V, depending on the layer, so only the mean of many is a prediction. A state's shares are as the DFT code divides it among the atoms, and another division would give other shares.", "zero_of_the_shifts": "The blank only adds HfO₂ to HfO₂, which should shift nothing, yet its vacuum step lies 0.26 ± 0.05 V from that of the stack with no layer, for an unknown cause. So the zero of these shifts is unsure by about that much, and those from the blank were mostly more negative than the measured ones.", "threshold_shift_of_all_cells_V": {"mean": -1.229, "standard_error": 0.091, "cells": 128, "mean_from_the_stack_with_no_layer": -0.965}, "r2SCAN": {"vacuum_step_hafnia_less_silica_eV": -0.291, "slab_gap_eV": 2.563, "highest_filled_state_shares": {"Si": 0.01, "O": 0.94, "Hf": 0.03, "Ba": 0.02, "V": 0.0}, "lowest_empty_state_shares": {"Si": 0.0, "O": 0.29, "Hf": 0.01, "Ba": 0.01, "V": 0.68}, "threshold_shift_V": -1.235, "largest_force_left_eV_per_angstrom": 0.697, "dopants": {"Ba": {"effective_coordination_number": 5.54, "oxygen_bond_angstrom": 2.706, "share_of_its_oxygens_on_Si": 0.54, "share_of_its_oxygens_on_Hf": 0.42}, "V": {"effective_coordination_number": 3.85, "oxygen_bond_angstrom": 1.713, "share_of_its_oxygens_on_Si": 0.25, "share_of_its_oxygens_on_Hf": 0.38}}, "Si_O_Si_bridges": 43, "oxygens_on_one_Si": 10, "O_O_bonds": 0}, "structure_from_the_learned_potentials": {"cell_angstrom": [10.5, 10.5, 30.0], "elements": "Si Si O O Si O Si O Si Si O O O O O O Si O O Si O O Si O O O O O Si O O O O Si O O Si Si O O Si O Si Si O O Si Si O O O O O O Si O O O O O O O Si O O Si O Si Si O O Si O O O Hf Hf O Hf Hf O Hf Hf O O O O O O Hf O O O O O O O O O Hf Hf O O O Hf Hf O O O Hf O O O O Hf O Hf O O Hf Hf O Hf Hf Hf Hf O O O O O Hf O Hf O O O O O Hf O O O Hf O Ba O Ba O O O V Ba O Ba O O Ba O V O Ba O", "tags": "1010111100011110001000011011000000011001111000111010100111000110000100011122122211121221221112212221211211121222212111221211212111222211212111221111111111111111111", "positions_angstrom": [[0.178, 4.944, 11.039], [3.743, 7.962, 6.284], [4.644, 8.193, 12.294], [6.683, 7.696, 8.179], [5.307, 6.686, 12.148], [1.317, 7.953, 9.552], [0.785, 9.507, 15.359], [2.702, 5.612, 9.28], [7.82, 4.75, 7.337], [2.595, 2.684, 7.614], [5.491, 1.182, 6.45], [1.246, 1.308, 11.059], [0.487, 3.549, 14.649], [3.836, 7.459, 15.794], [5.613, 10.135, 10.809], [7.615, 5.301, 8.856], [2.109, 6.927, 8.594], [10.08, 1.79, 8.45], [6.008, 6.636, 10.632], [6.416, 6.373, 9.064], [4.412, 10.348, 8.412], [3.906, 3.559, 7.933], [4.159, 0.345, 6.876], [9.783, 4.948, 12.41], [0.243, 0.505, 15.058], [9.396, 4.462, 7.174], [3.002, 2.871, 12.362], [4.008, 1.542, 10.354], [6.806, 7.455, 6.567], [1.114, 6.364, 7.462], [6.284, 1.548, 8.947], [2.072, 2.208, 9.05], [2.573, 7.153, 5.432], [4.028, 4.717, 9.054], [5.128, 5.672, 8.401], [10.479, 3.51, 10.292], [10.168, 7.85, 9.703], [6.64, 1.864, 7.382], [7.368, 5.939, 6.312], [1.723, 4.992, 11.568], [5.864, 0.521, 14.92], [6.423, 6.35, 13.218], [4.863, 9.801, 12.234], [9.496, 8.738, 6.639], [3.752, 9.564, 5.984], [1.523, 3.654, 6.94], [2.87, 1.445, 11.49], [0.612, 2.146, 9.703], [4.222, 4.106, 10.51], [0.493, 5.216, 5.244], [4.099, 5.575, 12.489], [6.892, 3.44, 7.104], [7.36, 0.56, 15.475], [9.544, 8.254, 8.2], [1.056, 6.641, 5.87], [10.137, 6.189, 10.155], [9.496, 8.67, 10.868], [8.42, 3.084, 14.116], [3.296, 7.754, 7.848], [2.926, 1.389, 6.723], [8.011, 1.134, 6.984], [5.911, 10.299, 13.381], [3.604, 9.048, 16.096], [10.473, 7.84, 5.687], [5.292, 7.533, 5.952], [9.605, 1.288, 6.956], [10.063, 10.273, 6.574], [5.122, 0.636, 9.629], [0.107, 3.94, 6.236], [7.954, 8.522, 6.097], [10.096, 2.412, 5.848], [3.22, 4.415, 11.762], [1.766, 2.19, 17.444], [8.374, 0.913, 18.787], [1.914, 4.024, 22.939], [8.633, 0.523, 24.321], [7.153, 2.314, 19.481], [4.632, 7.528, 22.745], [3.386, 0.525, 24.33], [6.047, 2.274, 23.22], [3.399, 5.565, 20.643], [1.614, 9.233, 18.877], [1.764, 2.038, 19.349], [9.884, 4.027, 22.734], [8.525, 2.262, 20.961], [9.883, 0.526, 22.738], [4.682, 2.278, 24.697], [5.37, 9.288, 21.001], [4.632, 0.528, 22.742], [0.8, 5.775, 23.22], [0.523, 2.23, 21.05], [8.603, 5.857, 20.648], [8.475, 3.875, 18.933], [9.881, 7.526, 22.735], [1.913, 7.527, 22.94], [8.524, 9.148, 20.322], [9.931, 2.277, 24.695], [7.491, 9.276, 24.744], [7.49, 5.771, 24.749], [9.662, 7.257, 16.365], [6.047, 9.275, 23.222], [3.465, 2.587, 20.253], [3.01, 5.631, 17.855], [2.24, 2.275, 24.756], [9.721, 7.624, 20.655], [9.542, 0.428, 20.523], [5.93, 5.77, 21.112], [2.241, 9.276, 24.755], [0.525, 9.254, 21.043], [3.385, 7.525, 24.332], [7.162, 0.525, 22.929], [4.632, 4.032, 22.745], [1.912, 0.525, 22.942], [2.776, 0.194, 19.826], [0.8, 2.274, 23.224], [5.849, 2.306, 21.143], [7.253, 5.716, 19.19], [5.852, 7.194, 18.979], [9.932, 9.271, 24.695], [8.636, 7.521, 24.321], [9.781, 3.989, 20.59], [7.489, 2.272, 24.744], [4.569, 0.632, 20.531], [4.654, 7.43, 20.547], [0.799, 9.274, 23.223], [1.811, 5.927, 19.487], [7.163, 4.025, 22.93], [0.392, 0.448, 19.014], [5.698, 0.922, 18.972], [0.456, 8.99, 16.915], [7.159, 7.523, 22.937], [3.385, 4.025, 24.331], [9.931, 5.772, 24.692], [8.635, 4.022, 24.32], [0.572, 5.804, 21.143], [2.425, 9.641, 15.136], [4.682, 5.776, 24.706], [0.434, 7.424, 19.002], [2.239, 5.776, 24.751], [4.702, 4.078, 20.652], [0.852, 4.073, 19.261], [5.934, 4.062, 19.025], [4.684, 9.277, 24.701], [6.045, 5.772, 23.228], [3.428, 0.158, 12.367], [7.004, 9.313, 17.757], [9.111, 5.551, 15.11], [9.738, 2.057, 16.883], [4.954, 9.924, 15.797], [0.095, 8.389, 14.445], [3.157, 9.283, 17.602], [2.815, 6.01, 16.201], [6.059, 4.443, 14.905], [8.443, 6.678, 17.904], [8.724, 7.4, 12.949], [3.436, 4.718, 15.332], [2.826, 7.837, 19.828], [8.862, 0.456, 13.414], [1.178, 6.284, 16.004], [9.629, 4.261, 14.087], [8.238, 8.205, 15.613], [2.632, 2.048, 15.151], [5.181, 1.961, 14.812]]}, "structure_after_r2SCAN": {"cell_angstrom": [10.5, 10.5, 30.0], "elements": "Si Si O O Si O Si O Si Si O O O O O O Si O O Si O O Si O O O O O Si O O O O Si O O Si Si O O Si O Si Si O O Si Si O O O O O O Si O O O O O O O Si O O Si O Si Si O O Si O O O Hf Hf O Hf Hf O Hf Hf O O O O O O Hf O O O O O O O O O Hf Hf O O O Hf Hf O O O Hf O O O O Hf O Hf O O Hf Hf O Hf Hf Hf Hf O O O O O Hf O Hf O O O O O Hf O O O Hf O Ba O Ba O O O V Ba O Ba O O Ba O V O Ba O", "tags": "1010111100011110001000011011000000011001111000111010100111000110000100011122122211121221221112212221211211121222212111221211212111222211212111221111111111111111111", "positions_angstrom": [[0.202, 4.949, 11.068], [3.743, 7.962, 6.284], [4.58, 8.079, 12.211], [6.683, 7.696, 8.179], [5.334, 6.614, 12.155], [1.316, 7.968, 9.536], [1.024, 8.733, 15.019], [2.699, 5.608, 9.272], [7.82, 4.75, 7.337], [2.595, 2.684, 7.614], [5.491, 1.182, 6.45], [1.221, 1.275, 11.02], [0.125, 2.704, 14.228], [4.036, 6.872, 15.711], [5.589, 10.042, 10.719], [7.615, 5.301, 8.856], [2.109, 6.927, 8.594], [10.08, 1.79, 8.45], [6.036, 6.587, 10.636], [6.416, 6.373, 9.064], [4.412, 10.348, 8.412], [3.906, 3.559, 7.933], [4.159, 0.345, 6.876], [9.84, 4.909, 12.444], [0.318, -0.462, 14.381], [9.396, 4.462, 7.174], [3.016, 2.789, 12.322], [4.025, 1.525, 10.327], [6.806, 7.455, 6.567], [1.114, 6.364, 7.462], [6.284, 1.548, 8.947], [2.072, 2.208, 9.05], [2.573, 7.153, 5.432], [4.028, 4.717, 9.054], [5.128, 5.672, 8.401], [10.481, 3.521, 10.281], [10.172, 7.854, 9.726], [6.64, 1.864, 7.382], [7.368, 5.939, 6.312], [1.758, 4.942, 11.561], [6.015, 0.148, 14.796], [6.438, 6.316, 13.24], [4.827, 9.674, 12.124], [9.496, 8.738, 6.639], [3.752, 9.564, 5.984], [1.523, 3.654, 6.94], [2.867, 1.388, 11.431], [0.613, 2.165, 9.69], [4.225, 4.083, 10.496], [0.493, 5.216, 5.244], [4.147, 5.482, 12.506], [6.892, 3.44, 7.104], [7.577, 0.158, 15.116], [9.544, 8.254, 8.2], [1.056, 6.641, 5.87], [10.172, 6.194, 10.179], [9.512, 8.689, 10.894], [8.097, 3.093, 13.564], [3.296, 7.754, 7.848], [2.926, 1.389, 6.723], [8.011, 1.134, 6.984], [5.911, 10.14, 13.209], [3.826, 8.502, 15.88], [10.473, 7.84, 5.687], [5.292, 7.533, 5.952], [9.605, 1.288, 6.956], [10.063, 10.273, 6.574], [5.134, 0.614, 9.614], [0.107, 3.94, 6.236], [7.954, 8.522, 6.097], [10.096, 2.412, 5.848], [3.244, 4.356, 11.774], [1.762, 1.481, 17.113], [8.401, 0.25, 18.548], [1.992, 3.417, 22.608], [8.711, -0.084, 23.99], [7.223, 1.726, 19.184], [4.71, 6.922, 22.415], [3.464, -0.082, 24.0], [6.125, 1.668, 22.89], [3.405, 4.965, 20.319], [1.72, 8.685, 18.591], [1.793, 1.454, 19.029], [9.962, 3.42, 22.404], [8.593, 1.668, 20.662], [9.961, -0.081, 22.408], [4.76, 1.671, 24.366], [5.4, 8.676, 20.613], [4.71, -0.078, 22.412], [0.878, 5.168, 22.89], [0.593, 1.637, 20.741], [8.652, 5.198, 20.515], [8.529, 3.316, 18.669], [9.959, 6.919, 22.405], [1.991, 6.92, 22.61], [8.556, 8.543, 20.126], [10.009, 1.671, 24.364], [7.569, 8.669, 24.414], [7.568, 5.164, 24.419], [9.926, 6.743, 16.514], [6.125, 8.668, 22.892], [3.534, 1.989, 19.853], [3.49, 4.86, 17.696], [2.318, 1.668, 24.425], [9.749, 6.984, 20.303], [9.588, -0.203, 20.259], [5.98, 5.164, 20.791], [2.319, 8.669, 24.424], [0.592, 8.615, 20.705], [3.463, 6.918, 24.002], [7.24, -0.082, 22.598], [4.71, 3.426, 22.414], [1.99, -0.082, 22.612], [2.81, -0.382, 19.583], [0.878, 1.668, 22.893], [5.906, 1.711, 20.817], [7.296, 5.086, 19.048], [5.832, 6.507, 18.663], [10.01, 8.664, 24.364], [8.714, 6.914, 23.991], [9.857, 3.39, 20.283], [7.567, 1.666, 24.413], [4.632, 0.048, 20.209], [4.657, 6.804, 20.225], [0.877, 8.667, 22.893], [1.861, 5.316, 19.052], [7.241, 3.418, 22.6], [0.428, -0.148, 18.75], [5.739, 0.36, 18.648], [0.7, 8.604, 16.66], [7.237, 6.916, 22.606], [3.463, 3.418, 24.001], [10.009, 5.165, 24.361], [8.713, 3.415, 23.989], [0.676, 5.248, 20.746], [2.655, 8.992, 14.837], [4.76, 5.169, 24.376], [0.465, 6.895, 18.622], [2.317, 5.169, 24.421], [4.714, 3.479, 20.323], [0.942, 3.457, 18.935], [5.994, 3.454, 18.733], [4.762, 8.671, 24.37], [6.123, 5.166, 22.897], [3.398, 0.062, 12.261], [6.973, 8.665, 17.712], [9.218, 5.037, 15.222], [9.8, 0.775, 16.514], [5.177, 9.39, 15.566], [0.445, 7.331, 14.515], [3.348, 8.805, 17.362], [3.022, 5.414, 16.171], [6.009, 4.2, 14.811], [8.565, 6.242, 17.999], [8.766, 7.374, 13.19], [3.368, 4.191, 15.08], [2.868, 7.2, 19.425], [9.042, 0.536, 12.894], [1.373, 5.645, 16.493], [9.518, 3.931, 13.938], [8.588, 7.86, 15.792], [2.706, 1.542, 14.918], [5.284, 1.558, 14.929]]}, "run_times": ["melt and quench of 2 cells with the learned potential PET-MAD, 64 runs (163 atoms): 2,195 to 5,053 s each on 4 vCPUs (AMD EPYC, Intel Xeon).", "r²SCAN relaxation, 128 runs (163 atoms): 127 to 901 s each on 16 vCPUs (AMD EPYC, Intel Xeon).", "HSE06 single point, 4 runs (163 atoms): 440 to 866 s each on 16 vCPUs (AMD EPYC, Intel Xeon)."]}